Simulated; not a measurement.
{"material": "amorphous Be₂In₂O₅ on GaN", "family": "amorphous insulators on GaN and silicon carbide", "design": {"channel": "GaN", "host": "In", "guest": "Be", "share": 0.5, "nitrogen": 0}, "what": "one cell of amorphous Be₂In₂O₅", "formula": "Be28In28O70", "method": "Quenched from the melt with the learned potential PET-MAD, which also gave the vibrations, and relaxed with its cell in r²SCAN (our DFT code). The gap with vibrations is from one snapshot, so its difference from the gap at rest is noisy. A gap is at Γ. It passes over one filled level for every 20 anions, and up to as many empty ones that are spread over fewer than ten atoms. The optical permittivity is from r²SCAN in VASP.", "check_against_measurements": {"summary": "Barriers for holes were compared with 18 photoemission values from three groups, mostly of simple oxides on GaN. A change of insulator within one group's values was 0.63 eV off, against 1.03 eV for predicting no change, but among the metal oxides alone it was hardly better than predicting no change. Barriers for electrons failed the same check (1.6 eV off, no better than no change), and oxynitrides, the interface's own dipole and the other properties are unchecked.", "properties": {"barrier for holes": {"bar": "missed, with an error in a change of 0.63 eV, where 0.5 was allowed and predicting no change gives 1.03", "least_change_taken_as_resolved": "0.65 eV"}}, "failed": {"barrier for electrons": "an error in a change of 1.63 eV, against a bar of 0.50 and 1.60 for predicting no change"}}, "known_limit": "Against 12 measured cases on GaN and SiC, ten of this method's conduction edges were within about 0.8 eV, as often high as low. MgO's was about 3 eV too low, and that of an oxide of Al and Ti 1.5 eV too high. So a change in the barrier for electrons between insulators was no better than predicting none.", "caveats": ["By our own rule, a cell is partly crystallised if its cations' strongest Bragg peak is over half a perfect crystal's. Glassy ones have 0.15 to 0.4 of it, and some lie between.", "The hybrid's gaps of these glasses can miss those of real films by about 2 eV either way. Silica's is 9.9 eV against a measured 8.9 (Afanas'ev and Stesmans, 2000), and MgO's barriers on GaN are 2.3 eV for holes and 0.1 for electrons, against a measured 1.2 and 2.8 (Supardan and colleagues, 2019)."], "quench_ps": 14.7, "partly_crystallised": false, "density_g_cm3": 5.13, "optical_permittivity_zz": 3.629, "gap_ev": {"r2scan": 2.02, "hse06": 3.038, "dielectric_dependent_pbe0": 4.009, "dielectric_dependent_pbe0_with_vibrations": 3.851}, "cations": {"Be": {"anions_around": 3.75, "median_bond_angstrom": 1.624}, "In": {"anions_around": 5.107, "median_bond_angstrom": 2.129}}, "largest_force_left_ev_angstrom": 0.058, "structure_from_learned_potential": {"lattice_angstrom": [[11.421, 0.0, 0.0], [0.0, 11.421, 0.0], [0.0, 0.0, 11.421]], "sites_fractional": [["In", 0.2915, 0.2658, 0.3413], ["O", 0.2569, 0.9921, 0.0816], ["In", 0.5362, 0.1976, 0.1891], ["O", 0.3812, 0.4758, 0.7779], ["Be", 0.2511, 0.538, 0.3583], ["In", 0.2878, 0.7241, 0.5106], ["In", 0.2481, 0.3892, 0.8898], ["Be", 0.1345, 0.277, 0.121], ["Be", 0.7038, 0.8226, 0.9083], ["O", 0.2584, 0.8879, 0.5811], ["O", 0.1814, 0.3392, 0.7201], ["O", 0.8817, 0.3895, 0.3042], ["In", 0.7173, 0.4637, 0.2915], ["Be", 0.0439, 0.825, 0.1652], ["O", 0.3365, 0.7059, 0.1125], ["Be", 0.4987, 0.2289, 0.9229], ["O", 0.2272, 0.5993, 0.6366], ["In", 0.2801, 0.8339, 0.9898], ["O", 0.7425, 0.8214, 0.5673], ["Be", 0.5706, 0.1164, 0.4201], ["O", 0.6006, 0.9155, 0.9221], ["O", 0.9284, 0.4968, 0.6772], ["O", 0.3556, 0.2452, 0.9213], ["Be", 0.0299, 0.1598, 0.9376], ["O", 0.3329, 0.6529, 0.3578], ["O", 0.7663, 0.608, 0.1848], ["Be", 0.4826, 0.8749, 0.8592], ["O", 0.2268, 0.4952, 0.2321], ["O", 0.2921, 0.9417, 0.2995], ["O", 0.7028, 0.156, 0.4684], ["O", 0.4627, 0.8916, 0.7204], ["Be", 0.643, 0.6847, 0.2672], ["In", 0.5813, 0.543, 0.5276], ["O", 0.0598, 0.9708, 0.1883], ["O", 0.7062, 0.7496, 0.0267], ["O", 0.1055, 0.1077, 0.8353], ["Be", 0.8571, 0.243, 0.9637], ["In", 0.2702, 0.0909, 0.9131], ["O", 0.5521, 0.2126, 0.7739], ["O", 0.9076, 0.1101, 0.9947], ["O", 0.1057, 0.777, 0.0383], ["O", 0.991, 0.9561, 0.6155], ["Be", 0.3578, 0.0052, 0.1909], ["O", 0.4958, 0.0337, 0.5048], ["In", 0.8421, 0.902, 0.7053], ["In", 0.8038, 0.6027, 0.7682], ["O", 0.1367, 0.3873, 0.0405], ["O", 0.7066, 0.045, 0.731], ["In", 0.3177, 0.0176, 0.4595], ["O", 0.3126, 0.0569, 0.7218], ["In", 0.0447, 0.6211, 0.6167], ["O", 0.8351, 0.8926, 0.8916], ["Be", 0.721, 0.2742, 0.5257], ["O", 0.5512, 0.1298, 0.0117], ["Be", 0.7476, 0.6144, 0.044], ["Be", 0.1426, 0.0479, 0.1169], ["In", 0.9621, 0.074, 0.4748], ["O", 0.6547, 0.5303, 0.6949], ["O", 0.5218, 0.6546, 0.2169], ["O", 0.2452, 0.8233, 0.8042], ["O", 0.0059, 0.2125, 0.5809], ["O", 0.2032, 0.5705, 0.9172], ["O", 0.4898, 0.236, 0.3843], ["Be", 0.6153, 0.9511, 0.209], ["Be", 0.0545, 0.7031, 0.3784], ["O", 0.3602, 0.1522, 0.212], ["O", 0.4021, 0.9641, 0.9269], ["Be", 0.5321, 0.3281, 0.4665], ["In", 0.5869, 0.7823, 0.6502], ["O", 0.4607, 0.6729, 0.5845], ["O", 0.6601, 0.3816, 0.4539], ["O", 0.6688, 0.6212, 0.3914], ["In", 0.3, 0.4212, 0.609], ["In", 0.51, 0.0658, 0.6815], ["O", 0.6814, 0.8196, 0.2553], ["Be", 0.7029, 0.1919, 0.7538], ["Be", 0.749, 0.1, 0.3497], ["Be", 0.1525, 0.9121, 0.3073], ["O", 0.9035, 0.7932, 0.1373], ["O", 0.0837, 0.7615, 0.5088], ["O", 0.4481, 0.7384, 0.8922], ["O", 0.8319, 0.1743, 0.2638], ["In", 0.0524, 0.4474, 0.2958], ["O", 0.1166, 0.1628, 0.0527], ["O", 0.948, 0.7273, 0.7493], ["Be", 0.8611, 0.2921, 0.2125], ["In", 0.5517, 0.4014, 0.7709], ["O", 0.9175, 0.6857, 0.3475], ["Be", 0.7608, 0.8291, 0.1296], ["In", 0.5268, 0.6778, 0.0398], ["O", 0.4822, 0.3882, 0.5793], ["O", 0.8573, 0.3221, 0.0812], ["O", 0.6216, 0.0638, 0.2943], ["In", 0.3155, 0.6506, 0.7945], ["O", 0.4883, 0.9518, 0.1469], ["O", 0.5457, 0.3542, 0.945], ["O", 0.6406, 0.5395, 0.0046], ["O", 0.9991, 0.5677, 0.1529], ["O", 0.1079, 0.569, 0.4186], ["O", 0.7336, 0.9682, 0.1126], ["O", 0.6966, 0.7516, 0.7891], ["O", 0.2571, 0.1819, 0.5044], ["Be", 0.6066, 0.4159, 0.0433], ["Be", 0.898, 0.6593, 0.2099], ["Be", 0.0964, 0.8937, 0.5419], ["O", 0.294, 0.4253, 0.4304], ["In", 0.7281, 0.0522, 0.9367], ["O", 0.6126, 0.3654, 0.1719], ["O", 0.8638, 0.5916, 0.9472], ["O", 0.7553, 0.222, 0.8768], ["O", 0.8441, 0.9866, 0.3681], ["O", 0.1113, 0.781, 0.2773], ["O", 0.1115, 0.977, 0.4279], ["O", 0.9688, 0.3006, 0.884], ["Be", 0.3918, 0.6818, 0.2399], ["Be", 0.3072, 0.9127, 0.7131], ["O", 0.7529, 0.2831, 0.6564], ["In", 0.799, 0.8085, 0.398], ["Be", 0.5082, 0.9929, 0.0156], ["In", 0.8935, 0.0372, 0.1661], ["In", 0.1648, 0.1608, 0.6672], ["In", 0.9646, 0.4481, 0.0095], ["In", 0.1797, 0.602, 0.0988], ["In", 0.9259, 0.3168, 0.7071], ["In", 0.9554, 0.7623, 0.9392], ["O", 0.1234, 0.2789, 0.2564]]}, "structure_after_r2scan": {"lattice_angstrom": [[11.316, 0.205, 0.251], [0.205, 11.629, 0.027], [0.251, 0.027, 11.293]], "sites_fractional": [["In", 0.2887, 0.2648, 0.3459], ["O", 0.2568, 0.9974, 0.0822], ["In", 0.5354, 0.2013, 0.1845], ["O", 0.3863, 0.4779, 0.7825], ["Be", 0.2523, 0.5335, 0.3605], ["In", 0.2862, 0.7224, 0.5168], ["In", 0.257, 0.3911, 0.898], ["Be", 0.1335, 0.2721, 0.1277], ["Be", 0.712, 0.8237, 0.9124], ["O", 0.2601, 0.8869, 0.5831], ["O", 0.1965, 0.3326, 0.7301], ["O", 0.8789, 0.39, 0.2999], ["In", 0.7118, 0.4665, 0.2788], ["Be", 0.0404, 0.8256, 0.1616], ["O", 0.3402, 0.7093, 0.1136], ["Be", 0.5049, 0.2306, 0.9195], ["O", 0.2223, 0.5971, 0.6437], ["In", 0.2843, 0.84, 0.9924], ["O", 0.7306, 0.8201, 0.5703], ["Be", 0.5617, 0.1226, 0.4168], ["O", 0.6087, 0.9176, 0.918], ["O", 0.9253, 0.4844, 0.6784], ["O", 0.3613, 0.2449, 0.9348], ["Be", 0.0289, 0.1654, 0.942], ["O", 0.3313, 0.6459, 0.3613], ["O", 0.7684, 0.6119, 0.1851], ["Be", 0.4909, 0.8775, 0.8567], ["O", 0.2284, 0.496, 0.2329], ["O", 0.2938, 0.9329, 0.2952], ["O", 0.6895, 0.1628, 0.4689], ["O", 0.4722, 0.8911, 0.7171], ["Be", 0.6451, 0.6892, 0.2686], ["In", 0.5766, 0.5425, 0.5233], ["O", 0.0537, 0.9652, 0.1861], ["O", 0.7086, 0.7499, 0.0293], ["O", 0.1103, 0.1074, 0.8427], ["Be", 0.8541, 0.2505, 0.9618], ["In", 0.2779, 0.0958, 0.9123], ["O", 0.5494, 0.2087, 0.7719], ["O", 0.8991, 0.1169, 0.9936], ["O", 0.1085, 0.7815, 0.034], ["O", 0.9838, 0.9468, 0.6152], ["Be", 0.3594, 0.0056, 0.1897], ["O", 0.4896, 0.0389, 0.4991], ["In", 0.8355, 0.8882, 0.7024], ["In", 0.8058, 0.5949, 0.7741], ["O", 0.1383, 0.3795, 0.0468], ["O", 0.7124, 0.0495, 0.7282], ["In", 0.3147, 0.0109, 0.4556], ["O", 0.3177, 0.0551, 0.7212], ["In", 0.0406, 0.6091, 0.6074], ["O", 0.8426, 0.8896, 0.8901], ["Be", 0.7115, 0.2809, 0.5165], ["O", 0.5622, 0.13, 0.006], ["Be", 0.754, 0.6158, 0.044], ["Be", 0.1365, 0.0463, 0.1194], ["In", 0.9603, 0.0715, 0.4819], ["O", 0.6487, 0.5463, 0.6934], ["O", 0.5255, 0.6598, 0.2174], ["O", 0.2529, 0.8243, 0.8076], ["O", 0.9965, 0.2025, 0.5957], ["O", 0.2051, 0.5704, 0.9269], ["O", 0.4832, 0.2423, 0.3806], ["Be", 0.6163, 0.9556, 0.2079], ["Be", 0.0532, 0.7041, 0.3777], ["O", 0.3613, 0.1475, 0.2158], ["O", 0.4086, 0.9658, 0.927], ["Be", 0.5263, 0.3333, 0.4584], ["In", 0.5855, 0.7549, 0.6681], ["O", 0.4511, 0.6677, 0.5957], ["O", 0.6538, 0.3842, 0.4402], ["O", 0.6666, 0.622, 0.3907], ["In", 0.3004, 0.4263, 0.6157], ["In", 0.5165, 0.0611, 0.6762], ["O", 0.6797, 0.8233, 0.2585], ["Be", 0.6964, 0.1924, 0.746], ["Be", 0.7448, 0.1055, 0.3508], ["Be", 0.1545, 0.9037, 0.3048], ["O", 0.9041, 0.7899, 0.1368], ["O", 0.0886, 0.7573, 0.507], ["O", 0.459, 0.7393, 0.8852], ["O", 0.826, 0.1789, 0.2611], ["In", 0.0502, 0.4476, 0.2957], ["O", 0.1025, 0.1621, 0.0643], ["O", 0.9505, 0.7156, 0.7436], ["Be", 0.8578, 0.294, 0.21], ["In", 0.5595, 0.398, 0.76], ["O", 0.9158, 0.693, 0.3507], ["Be", 0.7631, 0.8292, 0.1298], ["In", 0.5309, 0.6796, 0.037], ["O", 0.4828, 0.3896, 0.5786], ["O", 0.8471, 0.3304, 0.0787], ["O", 0.6211, 0.069, 0.2912], ["In", 0.3168, 0.6505, 0.7975], ["O", 0.4925, 0.9554, 0.1444], ["O", 0.554, 0.3548, 0.9379], ["O", 0.6502, 0.5393, 0.0019], ["O", 0.0004, 0.5687, 0.1552], ["O", 0.0993, 0.5654, 0.4213], ["O", 0.7363, 0.9661, 0.11], ["O", 0.7087, 0.75, 0.795], ["O", 0.2431, 0.1709, 0.4999], ["Be", 0.6095, 0.4174, 0.0367], ["Be", 0.8983, 0.6621, 0.2118], ["Be", 0.0912, 0.8873, 0.5404], ["O", 0.2917, 0.4226, 0.4347], ["In", 0.7366, 0.0536, 0.9276], ["O", 0.6046, 0.3688, 0.1673], ["O", 0.8731, 0.592, 0.9493], ["O", 0.7673, 0.2297, 0.8573], ["O", 0.8405, 0.9946, 0.3735], ["O", 0.1139, 0.7755, 0.2698], ["O", 0.108, 0.9683, 0.4252], ["O", 0.974, 0.3006, 0.8887], ["Be", 0.3927, 0.683, 0.2428], ["Be", 0.3136, 0.9125, 0.7124], ["O", 0.7326, 0.295, 0.6493], ["In", 0.7939, 0.8194, 0.3994], ["Be", 0.5158, 0.9943, 0.0118], ["In", 0.8883, 0.0396, 0.1647], ["In", 0.1657, 0.164, 0.6723], ["In", 0.9705, 0.447, 0.0126], ["In", 0.1809, 0.6143, 0.1091], ["In", 0.904, 0.3086, 0.7184], ["In", 0.9651, 0.7567, 0.9314], ["O", 0.1234, 0.2798, 0.2647]]}, "run_times": ["r²SCAN and HSE06 on the channel's crystal in our DFT code (4 atoms): 11 s on 16 vCPUs (Intel Xeon).", "melt, quench and vibrations of the glass with PET-MAD, 6 runs (126 atoms): 3,233 to 3,414 s each on 4 vCPUs (AMD EPYC).", "r²SCAN relaxation of the glass in our DFT code, 6 runs (126 atoms): 180 to 703 s each on 16 vCPUs (AMD EPYC, Intel Xeon).", "levels of the glass in our DFT code, once with HSE06 and twice with dielectric-dependent PBE0, 6 runs (126 atoms): 231 to 621 s each on 16 vCPUs (AMD EPYC, Intel Xeon).", "melt and quench of the insulator on the channel with PET-MAD, 10 runs (312 atoms): 873 to 2,025 s each on 16 vCPUs (AMD EPYC, Intel Xeon).", "r²SCAN relaxation of the stack in our DFT code, 10 runs (402 atoms): 363 to 911 s each on 16 vCPUs (AMD EPYC, Intel Xeon)."]}